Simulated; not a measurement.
{"property": "capture of carriers at a defect's level", "host": "diamond", "formula": "C", "space_group": "Fd-3m", "defect": "Ge on a site of C next to O on a site of C", "symbol": "Ge_C–O_C", "level": "(-1/-2)", "method": "Every value is calculated by DFT, and not measured, in our plane-wave PAW DFT code. Each is under its method's name: the screened hybrid HSE06; DD-r²SCAN, which is r²SCAN with a share of 1/ε∞ = 0.173 of unscreened exact exchange; the middle-range hybrid HISS; or plain r²SCAN, whose gap is too narrow. The cell has 216 sites, on r²SCAN's lattice, with a shifted 2×2×2 k-mesh and smooth cutoffs centred on 510 eV (HSE06 and HISS) and 540 eV (DD-r²SCAN and r²SCAN). Each charge's start came from a search of many sites, shapes and spins in r²SCAN and HSE06, on an earlier build, or from further HSE06 relaxations that bettered it. HSE06 relaxed those starts. To find two states that a downhill path joins, one charge's structure is then given the other charge and relaxed. Each method relaxed both states at those spins, and followed each along the line through the minima, with closed shells kept unpolarised. Lower electronic states were searched for at both minima's structures, and not at the other points. The points take a looser SCF tolerance than the default, which moved a test's energy by under 0.2 meV. Where the carrier leaves its orbital on the defect, the difference of the two curves is extended as a straight line. Levels have Kumagai and Oba's correction (Phys. Rev. B 89, 195205), and count from that method's own band edges. Cross-sections follow Alkauskas, Yan and Van de Walle (Phys. Rev. B 90, 075202), on each method's anharmonic curves. All take HSE06's electron–phonon coupling with the bands within 26 meV of the edge, uncorrected for the cell's charge, and a point charge's Sommerfeld factor at HSE06's harmonic mean mass. That analysis is by our own code. There is no spin–orbit coupling, dispersion term, vibrational entropy or narrowing of the gap by vibrations.", "lab_check": {"result": "This kind missed most of the marks that were set before it was compared with measurements. Only its levels passed. The figures are HSE06's, mostly for Si, Ge and GaN, and no gate oxide or silicon nitride was checked.", "levels": "Passed in HSE06 and DD-r²SCAN, and missed in the other two. 55 of 57 were found, and missed by 0.13 eV on average (10% of the gap), and by up to 0.67. DD-r²SCAN's missed by 0.13, HISS's by 0.18 and r²SCAN's by 0.28. Differences within a host missed by 0.14 eV, which is 90% of their mean size, though those over 0.2 eV had the right sign in 93% of pairs. The only three in oxides (Ga₂O₃ and ZnO) were all about 0.4 eV too shallow (34 to 71% of their depth). HSE06's gaps of GaN and AlN are 8% too narrow, and the other hybrids' 5 to 16% too wide. Oxides' gaps may be further off.", "relaxation_energies": "Missed. 20 were too large by 0.17 eV on average (53% of the measured mean), as an offset and not a factor, and the other hybrids' were larger still. In GaN about 0.07 eV of that comes from how the measured ones are defined. Changes within a host were good to 28%, and those over 0.1 eV had the right sign in 96% of pairs. Ten phonon energies were 37% too low, largely as they leave out the ions beyond the cell.", "light": "Missed. All 16 energies were too low, by 0.45 eV on average (17%; DD-r²SCAN's missed by 12% and HISS's by 11%) and by up to 1.3 in ZnO, though changes over 0.2 eV within a host all had the right sign. Ten widths in GaN were within 11% on average, but their order was unreliable.", "cross_sections": "Missed badly. 30 of 44 got a value. The 16 that release under three times their relaxation energy were off by a median factor of 10, and by up to 10⁵. The other 14 were off by a median factor of about 6,000, and by up to 10¹⁰ or more, nearly all too low, as were all 7 at attractive centres.", "barriers": "Missed. The cross-sections' own had a value for only 11, which missed by 0.02 eV on average, or as much as their size. Of the 16 classical barriers on the curves, 8 were under 0.1 eV, and the rest were 0.12 to 2.3 eV. So a high barrier or a small cross-section here doesn't show that the real capture is slow."}, "known_error": "A random sample, of 69 levels of 25 defects, was repeated in HSE06 in a cell about twice as large, at one k-point. In gaps over 2 eV the levels moved by 0.3% of the gap on average, the relaxation energies by 1.5% of their mean and the barriers by 5% of theirs. In narrower gaps those were 1.3%, 7% and 27%, the last mostly in a few cases. Cross-sections typically moved under twofold, but at worst by over 10⁵ (in Ge). By the later, fuller set of those repeats, about one in nine distances between the minima, and one in seven Huang–Rhys factors, moved by 10% or more. Searching 26 crossings in all coordinates changed their barriers by about 20% of their mean, and lowered 5 by over 0.1 eV. In a small cell, VASP's HSE06 repeated 172 sums of the two relaxation energies to 0.3% of their mean in the wider gaps, and to 0.5% in the narrower. In one more it ended in another electronic state, and was 55% higher. A barrier that rests on an extended curve is rough. Searching 61 defects again, with three times the random moves, found a lower state at 7 of their 183 stable charges (4%).", "definitions": "Q is the mass-weighted distance along the straight line from the higher charge's minimum (x = 0) to the lower's (x = 1). A charge's relaxation energy is its energy at the other's structure above its own minimum. Its phonon energy is from the cell's curvature along Q about that minimum, and its Huang–Rhys factor counts the phonons in its relaxation. A barrier on the curves is the least classical energy at which the two states meet, with the carrier at its band's edge. Tunnelling or a crossing off the line can make a real activation energy far lower, and a repulsive centre's field adds to it. Marcus's is (released − λ)²/4λ, for the mean relaxation energy λ, where the two are within twofold. A capture is inverted if it releases more than the final charge's relaxation energy. Light's energies are vertical ones, between the level and that band's edge. They're given where they lie in the gap and both charges keep the carrier on the defect, and don't show that it glows. A width is at half height, for a Gaussian. It takes one vibration along the line for all those in the cell, and so is narrower than they would give wherever soft and stiff ones both take part. A cross-section is for direct capture by many phonons alone, into one final structure, and is the coefficient over √(3kT/m), with the density-of-states mass. It leaves out capture through excited or hydrogen-like states, other vibrations, Auger capture and light, so a real one can be far larger. The carrier is taken to be in its band, though many oxides trap holes by themselves. A host's atom between the sites, with an empty site beside it, has sometimes just swung aside by about 1 Å, with its bonds whole. A small v is a vacancy.", "notes_with_values_in_HSE06_unless_they_name_another_method": ["Some of these results are doubtful; see the notes after them."], "band_gap_eV": {"HSE06": 5.3, "DD-r²SCAN": 5.59, "HISS": 6.02, "r²SCAN": 4.36}, "level_above_valence_band_eV": {"HSE06": 3.19, "DD-r²SCAN": 3.31, "HISS": 3.5, "r²SCAN": 2.75}, "distance_between_the_minima_u½Å": {"HSE06": 1.14, "DD-r²SCAN": 1.19, "HISS": 1.31, "r²SCAN": 1.04}, "longest_move_of_an_atom_Å": {"HSE06": 0.12, "DD-r²SCAN": 0.13, "HISS": 0.14, "r²SCAN": 0.11}, "states": [{"charge": -1, "net_spin_μB": 1, "structure_in_HSE06": "One Ge lies 0.46 Å from a 4-fold site of C, with 6 C at 1.90 to 2.25 Å and 1 O at 2.36 Å. One O lies 0.80 Å from a 4-fold site of C, with 2 C at 1.28 to 1.31 Å. A 4-fold site of C is empty, 1.08 Å from the Ge and 1.43 Å from the O. Those two atoms are 2.36 Å apart. Of the host's other atoms, these have drawn apart: C–C from 1.54 to 2.30 Å.", "relaxation_energy_eV": {"HSE06": 0.2, "DD-r²SCAN": 0.22, "HISS": 0.27, "r²SCAN": 0.17}, "phonon_energy_meV": {"HSE06": 37, "DD-r²SCAN": 37, "HISS": 37, "r²SCAN": 36}, "Huang_Rhys_factor": {"HSE06": 5.4, "DD-r²SCAN": 5.9, "HISS": 7.1, "r²SCAN": 4.5}}, {"charge": -2, "net_spin_μB": 0, "structure_in_HSE06": "One Ge lies 0.58 Å from a 4-fold site of C, with 6 C at 1.92 to 2.12 Å and 1 O at 2.30 Å. One O lies 0.80 Å from a 4-fold site of C, with 2 C at 1.28 to 1.30 Å. Those two atoms are 2.30 Å apart. Of the host's other atoms, these have drawn apart: C–C from 1.54 to 2.30 Å.", "relaxation_energy_eV": {"HSE06": 0.27, "DD-r²SCAN": 0.29, "HISS": 0.34, "r²SCAN": 0.23}, "phonon_energy_meV": {"HSE06": 43, "DD-r²SCAN": 43, "HISS": 43, "r²SCAN": 43}, "Huang_Rhys_factor": {"HSE06": 6.2, "DD-r²SCAN": 6.7, "HISS": 8.0, "r²SCAN": 5.3}}], "electron_capture": {"reaction": "Ge_C–O_C(-1) + e⁻ → Ge_C–O_C(-2)", "centre": "repulsive", "energy_released_eV": {"HSE06": 2.11, "DD-r²SCAN": 2.28, "HISS": 2.52, "r²SCAN": 1.61}, "barrier_on_the_curves_eV": {"HSE06": "over 2.5", "DD-r²SCAN": "over 2.5", "HISS": "over 2.5"}, "Marcus's_barrier_eV": {"HSE06": "over 2.5", "DD-r²SCAN": "over 2.5", "HISS": "over 2.5", "r²SCAN": "over 2.5"}, "emitted_light_eV": {"HSE06": 1.84, "DD-r²SCAN": 1.99, "HISS": 2.17, "r²SCAN": 1.38}, "its_width_at_0_K_eV": {"HSE06": 0.25, "DD-r²SCAN": 0.26, "HISS": 0.28, "r²SCAN": 0.24}, "absorbed_light_that_frees_the_carrier_eV": {"HSE06": 2.3, "DD-r²SCAN": 2.49, "HISS": 2.78, "r²SCAN": 1.78}, "doubts_on_the_cross_section": "In HSE06 the capture releases over three times its relaxation energy, where one vibration gives far too little, and other routes usually take over.", "direct_multiphonon_cross_section_at_300_K_cm²": {"HSE06": "under 1e-24", "DD-r²SCAN": "under 1e-24", "HISS": "under 1e-24", "r²SCAN": "under 1e-24"}, "in_HSE06": {"coupling_eV_per_u½Å": 0.016, "coupling_taken_at": "Ge_C–O_C(-2)", "Sommerfeld_factor_at_300_K": 0.00065}}, "hole_capture": {"reaction": "Ge_C–O_C(-2) + h⁺ → Ge_C–O_C(-1)", "centre": "attractive", "energy_released_eV": {"HSE06": 3.19, "DD-r²SCAN": 3.31, "HISS": 3.5, "r²SCAN": 2.75}, "barrier_rests_on_an_extended_curve_in": "r²SCAN", "barrier_on_the_curves_eV": {"HSE06": "not found, as the level stops moving", "DD-r²SCAN": "not found, as the level stops moving", "HISS": "not found, as the level stops moving", "r²SCAN": "over 2.5"}, "Marcus's_barrier_eV": {"HSE06": "over 2.5", "DD-r²SCAN": "over 2.5", "HISS": "over 2.5", "r²SCAN": "over 2.5"}, "emitted_light_eV": {"HSE06": 2.99, "DD-r²SCAN": 3.09, "HISS": 3.24, "r²SCAN": 2.58}, "its_width_at_0_K_eV": {"HSE06": 0.17, "DD-r²SCAN": 0.18, "HISS": 0.2, "r²SCAN": 0.16}, "absorbed_light_that_frees_the_carrier_eV": {"HSE06": 3.46, "DD-r²SCAN": 3.6, "HISS": 3.84, "r²SCAN": 2.98}, "doubts_on_the_cross_section": "An attractive centre often captures much faster through its hydrogen-like states.", "direct_multiphonon_cross_section_at_300_K_cm²": {"r²SCAN": "under 1e-24"}, "in_HSE06": {"coupling_eV_per_u½Å": 0.13, "coupling_taken_at": "Ge_C–O_C(-1)", "Sommerfeld_factor_at_300_K": 32.0}}, "agreement_between_methods": {"the_level_lies": {"in the gap's upper half": "HSE06, DD-r²SCAN, HISS and r²SCAN"}, "the_electron's_capture_is": {"inverted": "HSE06, DD-r²SCAN, HISS and r²SCAN"}, "the_hole's_capture_is": {"inverted": "HSE06, DD-r²SCAN, HISS and r²SCAN"}, "range_of_λ_among_the_hybrids_as_percent_of_its_mean": 27}, "atoms_in_HSE06": {"orbital_that_takes_the_carrier": "By Löwdin's projections at x = 0.5 and one k-point, which can make like atoms differ, it has 28% on C4 (mostly p), 28% on C3 (mostly p), 8% on C6 (mostly p) and 8% on C7 (mostly p), and 5% on the half of the atoms that is furthest from the defect.", "bonds_and_near_distances_that_change_most_Å_from_-1_to_-2": ["C4–Ge1 2.248 → 2.115", "C3–Ge1 2.247 → 2.115", "C6–Ge1 1.900 → 1.962", "C7–Ge1 1.900 → 1.962", "Ge1–O1 2.356 → 2.296", "C5–Ge1 1.898 → 1.920"], "columns": "atom | place at x = 0, in Å from the defect's middle | move to x = 1, in Å | moments at x = 0 and 1, in μB", "nearest_atoms": ["Ge1 | 0.74 -0.74 0.40 | -0.05 0.05 -0.10 | 0.04 0.00", "O1 | -0.88 0.88 -0.15 | -0.02 0.02 0.02 | 0.04 0.00", "C1 | -0.55 0.55 1.04 | -0.01 0.01 0.01 | -0.01 0.00", "C2 | -1.78 1.78 -0.46 | -0.01 0.01 0.00 | 0.00 0.00", "C3 | 1.12 0.79 -1.20 | 0.02 -0.01 0.04 | 0.27 0.00", "C4 | -0.79 -1.12 -1.20 | 0.01 -0.02 0.04 | 0.27 0.00", "C5 | 1.97 -1.97 -0.37 | 0.00 0.00 0.00 | -0.01 0.00", "C6 | 2.01 -0.02 1.62 | -0.01 -0.01 -0.02 | 0.04 0.00", "C7 | 0.02 -2.01 1.62 | 0.01 0.01 -0.02 | 0.04 0.00"]}, "curves_in_HSE06": {"columns": "x | Q in u½Å | the cell's energy in eV above its own minimum, of Ge_C–O_C(-1) | of Ge_C–O_C(-2). Brackets mark a point that the curve leaves out, as one charge's electrons are changing their state there or before it, and a dash one that wasn't obtained.", "points": ["-3.43 | -3.92 | 2.598 | 4.404", "-2.52 | -2.88 | 1.401 | 2.880", "-1.67 | -1.90 | 0.605 | 1.714", "-0.83 | -0.94 | 0.146 | 0.843", "0.00 | 0.00 | 0.000 | 0.267", "0.25 | 0.29 | 0.013 | 0.153", "0.50 | 0.57 | 0.051 | 0.069", "0.75 | 0.86 | 0.113 | 0.018", "1.00 | 1.14 | 0.198 | 0.000", "1.71 | 1.96 | 0.553 | 0.153", "2.39 | 2.73 | 1.072 | 0.622", "3.05 | 3.48 | (1.728) | 1.421", "3.71 | 4.24 | – | 2.620"]}, "host_crystal": {"primitive_cell_Å": ["0.0000 1.7799 -1.7799", "-1.7799 -1.7799 0.0000", "0.0000 1.7799 1.7799"], "supercell_matrix": [[-3, 0, 3], [-3, 0, -3], [-3, -6, -3]], "nearest_image_Å": 10.7, "means_over_directions_in_r²SCAN": {"optical_permittivity": 5.78, "static_permittivity": 5.78}, "masses_of_one_band_and_valley_in_HSE06": {"electron": {"density_of_states": 0.48, "harmonic_mean": 0.37}, "hole": {"density_of_states": 0.61, "harmonic_mean": 0.33}}}, "notes_on_the_results": {"notes_with_values_in_HSE06_unless_they_name_another_method": ["This Ge_C–O_C(-1) lies 0.08 eV above the lowest that was found at that charge, and so is metastable. The level between the two charges' lowest states is at 3.27 eV from the valence band's edge.", "Ge_C–O_C(-1) is never the lowest charge if another defect of the same atoms counts at -2 (a negative U), by at least 0.20 eV: 0 and -2 are equal at 3.47 eV from the valence band's edge.", "In HSE06, DD-r²SCAN and HISS the level stops moving along the line before it reaches the valence band. An excited state, which an extended curve may follow, or other motions could still take it there, so this doesn't show that holes are captured slowly.", "At the charge -1 the O has left its site for the middle of a C–C bond, and the other guest has moved towards the emptied site, so the pair's name fits poorly.", "At the charge -2 the O has left its site for the middle of a C–C bond, and the other guest has moved towards the emptied site, so the pair's name fits poorly."]}, "run_times": ["HSE06 relaxation and search for lower electronic states in our DFT code, 4 runs (216 atoms): 29 to 53 s each on one H100.", "HSE06 in our DFT code: both charges' relaxations, the points of both curves, and the searches for lower electronic states (216 atoms): 257 s on one H100.", "HSE06 relaxation of the perfect supercell, and band edges in the primitive cell, in our DFT code (216 atoms): 13 s on one H100.", "HSE06 electron–phonon couplings with the band edges in our DFT code (216 atoms): 157 s on one H100.", "DD-r²SCAN in our DFT code: both charges' relaxations, the points of both curves, and the searches for lower electronic states (216 atoms): 303 s on one H100.", "DD-r²SCAN relaxation of the perfect supercell, and band edges in the primitive cell, in our DFT code (216 atoms): 15 s on one H100.", "HISS in our DFT code: both charges' relaxations, the points of both curves, and the searches for lower electronic states (216 atoms): 339 s on one H100.", "HISS relaxation of the perfect supercell, and band edges in the primitive cell, in our DFT code (216 atoms): 24 s on one H100.", "r²SCAN in our DFT code: both charges' relaxations, the points of both curves, and the searches for lower electronic states (216 atoms): 1,686 s on 32 vCPUs (AMD EPYC 9755).", "r²SCAN relaxation of the perfect supercell, and band edges in the primitive cell, in our DFT code (216 atoms): 38 s on 32 vCPUs (Intel Xeon)."]}